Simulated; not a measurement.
{"formula": "Ca2CuZn3Al4", "space_group": "P-4m2", "property": "orbital make-up of the electronic states", "method": {"name": "r²SCAN, with Löwdin's projections of the states", "program": "our DFT code", "known_error": "In our tests on 61 crystals, our DFT code and VASP agreed within 0.05 eV on a centre and 1 point on a share nine times in ten, but another choice of orbitals often changes a share by 10 to 60% of itself, and typically moves a centre by 0.1 eV, or by 0.3 for an early metal's d and 0.7 for a metal's p."}, "notes": ["Our DFT code projects the states on free atoms' orbitals, made orthogonal by Löwdin's method, and our own script averages over energy, so counts and shares are approximate.", "A shell's centre is the mean energy of the middle 80% of its filled states, over all its element's atoms, and its marks are the means around their 10% and 90% points. Its count includes its share of the bonds, so a formally empty shell has one too.", "In our tests against measurement (in arXiv:1505.05245 and arXiv:2007.11150), r²SCAN put the d states of Zn and Cd 1.6 to 3.2 eV too high.", "Energies are from the Fermi level, and states are counted down to −12 eV, or −17 for Zn 3d and Al 3p. A shell may have gaps between its marks, so its centre is a mean and needn't be a level. Weight in a distant band can pull a mark far out, and the centre too.", "Densities of states are of both spins, and are converged to about 5%, except beside narrow peaks and in dips. Those at the Fermi level are averaged over about 0.1 eV, so beside a steep edge they take in its tail.", "The rest of the states lies in shells that aren't named, such as most elements' outer s, or in no orbital, as between the atoms. Most metals' empty p shells aren't projected on, so their neighbours' counts and shares take in part of that weight.", "The empty d shell of Ca is projected on for the shares, and not for the counts.", "The d shell of Ca is wide enough to take in part of the neighbours' states, so its weight at the Fermi level can be too high."], "values": {"filled_shells": {"Cu 3d": {"electrons_per_atom": 9.7, "centre_eV": -3.29, "lower_mark_eV": -3.8, "upper_mark_eV": -2.5}, "Zn 3d": {"electrons_per_atom": 9.9, "centre_eV": -7.63, "lower_mark_eV": -7.8, "upper_mark_eV": -7.4}, "Al 3p": {"electrons_per_atom": 3.0, "centre_eV": -2.64, "lower_mark_eV": -6.8, "upper_mark_eV": -0.5}}, "states_at_the_fermi_level_per_eV_per_atom": 0.35, "mean_states_per_eV_per_atom_in_ranges_from_the_fermi_level": {"−1.5 to 0 eV": 0.44, "−0.3 to 0 eV": 0.38, "0 to 0.3 eV": 0.35, "0 to 1.5 eV": 0.28}, "shares_at_the_fermi_level_percent": {"Al 3p": 52, "Ca 3d": 22, "Cu 3d": 3, "Zn 3d": 1, "the rest": 21}, "states_at_the_fermi_level_per_eV_per_atom_of_its_element": {"Ca 3d": 0.39, "Cu 3d": 0.11, "Zn 3d": 0.012, "Al 3p": 0.46}}, "structure": {"cell": {"a": 4.174, "c": 10.834}, "sites": [["Ca", "2g", 0, 0.5, 0.2434], ["Cu", "1a", 0, 0, 0], ["Zn", "1b", 0.5, 0.5, 0], ["Zn", "2g", 0, 0.5, 0.6421], ["Al", "1c", 0.5, 0.5, 0.5], ["Al", "1d", 0, 0, 0.5], ["Al", "2g", 0, 0.5, 0.8749]], "relaxed_in": "r²SCAN", "starting_structure": "a calculated one from the Alexandria database"}, "ground_state": {"method": "r²SCAN", "program": "our DFT code", "energy_above_hull_meV_per_atom": 62, "magnetic_order": "none"}, "notes_on_the_results": {"notes": ["Within 1.5 eV of the Fermi level the density of states, per eV and atom and averaged over about 0.1 eV, is highest (0.49) at −0.70 eV. Within 1.5 eV of the Fermi level it is lowest (0.17) at +1.20 eV."]}, "run_times": {"this_property": ["Our DFT code, r²SCAN single point with density of states, 2 runs (10 atoms, 324 k-points, 1,536-point k-mesh for the density of states): 27 to 32 s each on 16 vCPUs (AMD EPYC).", "Of these, the runs added for the analysis of the shells (methods run: r²SCAN) used 8.5 vCPU-minutes.", "Of these, the runs added for the analysis of the Fermi level (methods run: r²SCAN) used 7.2 vCPU-minutes.", "A calculation may also rest on runs that weren't added for it."]}}